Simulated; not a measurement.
{"formula": "Ba3Bi2(PO4)4", "space_group": "C2/c", "property": "point defect", "of": {"defect": "interstitial Bi"}, "method": {"name": "r²SCAN supercell at one k-point, searched from several starting structures in PBEsol, corrected for its size, and set against HSE06's band edges", "program": "VASP 6.6.1, with our DFT code for the band edges and the permittivity, and pydefect 0.10.1 for the correction"}, "notes": ["Charges from +3 to −3 were calculated, in a supercell of 100 atoms whose images lie 11.1 Å apart. There, at one mean-value k-point, away from Γ, VASP relaxed 23 defect structures with PBEsol, and then, with r²SCAN, the best at each charge that the defect held. A relaxation stops, often at its first step in the second functional, once it is predicted to gain under 4 meV more in the first or 8 meV in the second, and that gain is counted. One that runs out of steps may have up to 50 meV left. The size correction (after Kumagai and Oba) uses a static permittivity of 9 to 26 by axis.", "The band edges are HSE06's, by our DFT code, 5.5 eV apart. Aligned by the mean electrostatic potential, HSE06's valence-band top lies 0.80 eV below r²SCAN's, and its conduction-band bottom 0.26 eV above r²SCAN's, whose gap is 4.48 eV with the supercell's settings. These values leave out spin–orbit coupling, which narrows the ground state's gap by 0.78 eV. Unless it is said below, a deep level stays put while those edges move, so its depth changes by that edge's shift.", "Each charge's spin was chosen at a k-point that splits degenerate levels, and in PBEsol unless another came close there, so a higher one may be the true one. Only its likeliest places were calculated, so a lower one may have been missed. Only the nearest neighbours are listed, so longer bonds may be left out.", "The remaining notes are on the crystal's structure and ground state.", "With spin–orbit coupling a gap in r²SCAN is usually too narrow, so it needn't be nearer the real one than the gap without."], "caution": "Some of these results are doubtful; see the notes after them.", "values": {"stable_charges": null, "transition_levels": null, "formation_energy_with_fermi_level_at_valence_band_top_eV": null, "formation_energy_with_fermi_level_in_mid_gap_eV": null}, "structure": {"cell": {"a": 20.474, "b": 8.804, "c": 8.739, "beta": 109.99}, "sites": [["Ba", "4e", 0, 0.0548, 0.25], ["Ba", "8f", 0.2166, 0.0622, 0.7744], ["Bi", "8f", 0.0812, 0.4418, 0.6843], ["P", "8f", 0.1112, 0.2127, 0.9876], ["P", "8f", 0.1447, 0.3061, 0.4508], ["O", "8f", 0.0651, 0.319, 0.4031], ["O", "8f", 0.0737, 0.0889, 0.0467], ["O", "8f", 0.0795, 0.3736, -0.0034], ["O", "8f", 0.0949, 0.1934, 0.7987], ["O", "8f", 0.1695, 0.4263, 0.3517], ["O", "8f", 0.1733, 0.358, 0.6347], ["O", "8f", 0.1708, 0.1485, 0.4386], ["O", "8f", 0.1896, 0.2079, 0.0731]], "relaxed_in": "r²SCAN", "starting_structure": "a measured one from the Crystallography Open Database"}, "ground_state": {"method": "r²SCAN", "program": "our DFT code", "energy_above_hull_meV_per_atom": 0, "magnetic_order": "none"}, "notes_on_the_results": {"notes": ["The defect's levels aren't settled, since at a charge of +3 a run didn't finish or didn't settle.", "The study goes on without counting those runs of the defect, so none of the numbers below is settled. As the Fermi level rises through the gap, the defect's charge goes from +3 to +1, then −2, then −3. (+3/+1) lies 2.70 eV above the valence-band top and 2.84 eV below the conduction-band bottom. It takes more than one electron at once (negative U), and there the charge +2 lies 0.11 eV higher. (+1/−2) lies 3.62 eV above the valence-band top and 1.91 eV below the conduction-band bottom. It takes more than one electron at once (negative U), and there the charge 0 lies 0.12 eV higher and −1 lies 0.34 eV higher. (−2/−3) lies 4.12 eV above the valence-band top and 1.41 eV below the conduction-band bottom.", "At a charge of +3, it has 5 O at 2.21 to 2.62 Å, and 2 Ba atoms have moved 0.7 to 0.8 Å away from it. At a charge of +1, it has 3 O at 2.22 to 2.40 Å, and one Bi atom has moved 1.1 Å away from it. At a charge of −2, with one unpaired electron and 55% of the atoms' spin on one Bi, it has 2 O at 2.27 to 2.47 Å, and one Bi atom has moved 1.5 Å off its site. At a charge of −3, it has 2 O at 2.28 to 2.50 Å, and one Bi atom has moved 1.5 Å off its site.", "Formation energy, not settled: 3.56 eV with the Fermi level in mid-gap (−4.61 eV at the valence-band top and −0.82 eV at the conduction-band bottom), under the conditions of growth that favour the defect most, with a chemical potential, counted from the element at 0 K, of 0.00 eV for Bi, in equilibrium with elemental Bi. Under the conditions that favour it least, it costs 2.34 eV more. Where the energy is below zero, the defect would form until it had moved the Fermi level.", "At a charge of +2 the defect can capture a hole from the valence-band top, which frees 2.81 eV. Its luminescence isn't settled, since its levels aren't, so these numbers are only for information. The atoms then move, by 13.3 amu^½ Å in mass-weighted distance, and give 1.55 eV to phonons, so the emission peaks at 1.26 eV. Of that relaxation, 0.39 eV is the correction for the cell's size, mostly for the ions' polarisation beyond it. The motion and its forces are only those within the cell. By the forces that set off that motion, the phonons' mean energy is 44 meV, and so the Huang–Rhys factor is 35. That makes the band 0.61 eV wide at half its height in the cold, and 0.74 eV at 300 K. The two states' parabolas cross 0.26 eV up, which is the classical barrier to capture without light. Any error in HSE06's gap passes into these energies. This capture is at the level (+3/+2), 2.81 eV above the valence-band top and 2.72 eV below the conduction-band bottom. That isn't among the levels above, since the state at a charge of +2 misses being stable by 0.11 eV where it comes nearest. In that state, with one unpaired electron and 71% of the atoms' spin on one Bi, it has 3 O at 2.21 to 2.47 Å, and one Ba atom has moved 1.0 Å away from it.", "At a charge of +3 and −3 at least one starting structure didn't settle, or rearranged the whole cell, and is left out. The search stops at a charge of +3, though the defect has more electrons to lose. So a level may be missing, and the formation energy too high where the Fermi level is low.", "The remaining notes are on the crystal's structure and ground state.", "The ground state's band edges weren't searched for again with spin–orbit coupling, so its gap with that may be too wide.", "Without spin–orbit coupling, a wide gap in r²SCAN of an oxide of Bi is typically within about 10% of the measured edge of absorption."], "on_the_method": {"known_error": "This sort of defect wasn't checked systematically, but donors' levels deeper than 0.1 eV were 0.4 eV from measured ones on average, and anion vacancies' 0.6 eV; formation energies were 0.5 eV off for Schottky and Frenkel pairs, nearly all in halides, and a like calculation of neutral oxygen vacancies was 0.8 eV off."}}, "run_times": {"this_property": ["Our DFT code, r²SCAN single point (50 atoms, 16 k-points): 9 s on 16 vCPUs (AMD EPYC).", "Our DFT code, HSE06 single point with band energies (50 atoms, 9 k-points, bands at 2 k-points): 3.1 min on 16 vCPUs (AMD EPYC).", "Our DFT code, r²SCAN single point with band energies (50 atoms, 32 k-points, bands at 4 k-points): 10 s on 16 vCPUs (AMD EPYC).", "Our DFT code, r²SCAN DFPT Γ-point phonons, permittivity and Born charges with their ground state (50 atoms, 16 k-points, further k-points of its own for the field's response): 2.1 min on 16 vCPUs (AMD EPYC).", "pydefect, finite-size charge corrections, 30 runs: 2 to 3 s each on 4 vCPUs, summing to 71 s.", "Its runs, timed or not, include those on the perfect crystal, and any on an element, but not those behind its hull of competing phases."]}}